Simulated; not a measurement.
{"formula": "Mn2Co5Ga3", "space_group": "R-3m", "property": "magnetic moments under pressure", "method": {"name": "r²SCAN, from cells of slightly less and more volume with the shape and atoms relaxed, at 0 K", "program": "dft", "known_error": "In our tests of r²SCAN on three strongly magnetic metals, the net moment's fall with pressure was within 12% of the measured one in two of them, but three times too small in YFe₂, and in 29 crystals whose d ln m/d ln V was 1 or more, another meta-GGA found no magnetic order in half, and typically differed by a factor of two in the rest."}, "notes": ["The remaining notes are on the crystal's structure and ground state.", "r²SCAN can give a metal moments that are too large, or that the real one lacks, and can choose the wrong order."], "caution": "The crystal's structure or ground state is in some doubt; see the notes after the results.", "structure": {"cell": {"a": 4.031, "c": 49.506}, "sites": [["Mn", "6c", 0, 0, 0.0996], ["Mn", "6c", 0, 0, 0.2989], ["Co", "6c", 0, 0, 0.0497], ["Co", "6c", 0, 0, 0.1505], ["Co", "6c", 0, 0, 0.25], ["Co", "6c", 0, 0, 0.3492], ["Co", "6c", 0, 0, 0.4509], ["Ga", "3a", 0, 0, 0], ["Ga", "3b", 0, 0, 0.5], ["Ga", "6c", 0, 0, 0.2015], ["Ga", "6c", 0, 0, 0.4002]], "relaxed_in": "r²SCAN", "starting_structure": "a guess, made by putting other elements into another crystal's structure, and relaxing or resizing it with learned potentials"}, "values": {"log_moment_slope_with_log_volume": 1.15, "hydrostatic_bulk_modulus_GPa": 179}, "ground_state": {"method": "r²SCAN", "program": "dft", "energy_above_hull_meV_per_atom": 0, "magnetic_order": "antiferromagnetic", "kind_of_order_is_decided_in_this_method": false}, "notes_on_the_results": {"notes": ["With 2% less and more volume (steps of 0.02 in ln V), and the shape and atoms relaxed, in the same magnetic order, the pressure changes by +3.79 and −3.36 GPa, which is a bulk modulus of 179 GPa. Each 1% of volume changes a by 0.33% and c by 0.34%.", "The integral of the spin density's size, which is 1.22 μB per atom, changes by −2.14% when squeezed and by +2.46% when stretched, so d ln m/d ln V is 1.15.", "The remaining notes are on the crystal's structure and ground state.", "The magnetic order is undecided, since the lowest states are too close to rank with confidence."]}, "run_times": {"this_property": ["r²SCAN relaxation in a fixed cell, 5 runs (20 atoms, 400 k-points, spin-polarised): from 76 s (2 steps) to 2.6 min (5 steps) on 16 vCPUs (AMD EPYC), summing to 9.2 min."]}}